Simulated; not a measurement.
{"formula": "TaMoCN", "space_group": "Imm2", "property": "relaxed structure and formation energy", "method": {"name": "r²SCAN", "program": "dft", "known_error": "On compounds other than oxides and halides in our tests, it missed measured formation enthalpies by 0.06 eV per atom and volumes by 1.6% on average. Its competing phases and elements may have used any of our builds. Put on one zero, their energies agreed within 0.13 meV per atom in nine of ten, but about one magnetic run in fifty ended in another state."}, "notes": ["A learned potential took the relaxation's first steps, and DFT finished it. No distortion of lower symmetry was looked for, except any that an order of spins or orbitals brings, so the crystal may be unstable against one.", "The values with spin–orbit coupling rest on a further run, with no atom moved. All the others leave it out.", "The hull is built from a list of measured and predicted phases of these elements, in the same method. Most of those were relaxed by a learned potential and then loosely by DFT, which in a few left the potential's cell as it was.", "In our tests the cohesive energies of 22 transition metals missed by 0.4 eV per atom on average, and a compound carries its elements' errors in proportion.", "The formation energy is relative to bcc Ta, bcc Mo, graphite and N₂ molecules.", "Our list of phases has no other structure of this formula, so none was compared."], "caution": "Some of these results are doubtful; see the notes after them.", "values": {"formation_energy_eV_per_atom": -0.707, "energy_above_hull_meV_per_atom": 52, "cohesive_energy_eV_per_atom": 7.2, "band_gap_eV": 0.0, "states_at_fermi_level_per_eV_per_atom": 0.02, "unenhanced_sommerfeld_coefficient_mJ_per_K2_per_mol_of_atoms": 0.05, "density_g_per_cm3": 11.87, "volume_Å3_per_atom": 10.59, "magnetic_order": "none", "formation_energy_with_spin_orbit_eV_per_atom": -0.704, "band_gap_with_spin_orbit_eV": 0.0, "states_at_fermi_level_with_spin_orbit_per_eV_per_atom": 0.02, "dimensions_of_bonding": 3, "is_polar": true, "nearest_neighbours_Å": {"Mo–C": 2.2, "Ta–N": 2.2}, "neighbours": {"Ta": "4 N at 2.20 Å, 2 C at 2.24 Å, 4 Ta (2 at 2.87 and 2 at 2.89 Å) and 4 Mo at 2.93 Å [TaN₄C₂ trigonal prism]", "Mo": "4 C at 2.20 Å, 2 N at 2.24 Å, 4 Mo (2 at 2.87 and 2 at 2.89 Å) and 4 Ta at 2.93 Å [MoC₄N₂ trigonal prism]", "C": "4 Mo at 2.20 Å and 2 Ta at 2.24 Å", "N": "4 Ta at 2.20 Å and 2 Mo at 2.24 Å"}, "lowest_mixture_of_other_formulas": [{"formula": "MoC", "space_group": "P-6m2", "share_of_atoms": 0.5, "formation_energy_eV_per_atom": -0.159, "structure_is_from": "the Materials Project"}, {"formula": "TaN", "space_group": "P-62m", "share_of_atoms": 0.5, "formation_energy_eV_per_atom": -1.359, "structure_is_from": "the Materials Project"}], "energy_above_that_mixture_meV_per_atom": 52}, "structure": {"cell": {"a": 2.875, "b": 2.889, "c": 10.199}, "sites": [["Ta", "2a", 0, 0, 0], ["Mo", "2b", 0, 0.5, 0.2498], ["C", "2b", 0, 0.5, 0.8321], ["N", "2a", 0, 0, 0.5808]], "relaxed_in": "r²SCAN", "before_relaxation": {"source": "a calculated one from the Alexandria database", "space_group": "Imm2", "cell": {"a": 2.891, "b": 2.904, "c": 10.259}, "sites": [["Ta", "2a", 0, 0, 0], ["Mo", "2b", 0, 0.5, 0.25], ["C", "2b", 0, 0.5, 0.8323], ["N", "2a", 0, 0, 0.5806]]}}, "notes_on_the_results": {"notes": ["The states at the Fermi level are averaged over about 0.1 eV. Its bands overlap so little that this average may be what gives it most of them, so they and the Sommerfeld coefficient are only rough.", "Through its 2 C and 4 N, Ta shares faces with 2 Ta, edges with 2 Ta and 4 Mo, and corners with 4 Ta (Ta–N–Ta 136°) and 8 Mo. Through its 4 C and 2 N, Mo shares faces with 2 Mo, edges with 4 Ta and 2 Mo, and corners with 8 Ta and 4 Mo (Mo–C–Mo 135°).", "No lower state came from starting with parallel spins.", "It has no gap, as the valence and conduction bands overlap, by at least 0.16 eV.", "With spin–orbit coupling it has no gap, as the valence and conduction bands overlap by at least 0.16 eV. Without it there is none, as they overlap by at least 0.16 eV. The two overlaps come from different k-points, so a change in them needn't all be the coupling's.", "Its bands, in r²SCAN, touch or overlap only slightly, and that functional can close a real gap."]}, "run_times": {"relaxation_and_ground_state": ["The learned potential PET-MAD, first guess at the structure, which DFT may not use (4 atoms): 11 s on 4 vCPUs (AMD EPYC).", "r²SCAN single point, 4 runs (4 atoms): from 10 s (240 k-points, spin-polarised) to 15 s (768 k-points, spin-polarised, light settings) on 4 vCPUs (Intel Xeon), summing to 49 s.", "r²SCAN relaxation, 2 runs (4 atoms): 15 s (392 k-points, 7 steps) and 18 s (972 k-points, 4 steps) on 4 vCPUs (Intel Xeon).", "r²SCAN relaxation (4 atoms, 6,480 k-points, 5 steps): 11 s on 16 vCPUs (AMD EPYC).", "r²SCAN single point with band energies, 3 runs (4 atoms, 1,125 k-points): from 11 s (bands at 22 k-points) to 24 s (bands at 959 k-points) on 4 vCPUs (Intel Xeon), summing to 48 s.", "r²SCAN single point with band energies (4 atoms, 1,125 k-points, bands at 2,830 k-points): 10 s on 16 vCPUs (AMD EPYC).", "r²SCAN single point with density of states (4 atoms, 4,000 k-points): 33 s on 4 vCPUs (Intel Xeon).", "r²SCAN+SOC single point with density of states (4 atoms, 4,000 k-points): 41 s on 16 vCPUs (Intel Xeon).", "r²SCAN+SOC single point with band energies (4 atoms, 4,000 k-points, bands at 13 k-points): 11 s on 16 vCPUs (AMD EPYC).", "Together these used 31 vCPU-minutes."]}}